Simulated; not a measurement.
{"formula": "NdCuS2", "space_group": "P2_1/c", "property": "point defect", "of": {"defect": "Cu on Nd's site"}, "method": {"name": "HSE06 supercell at one k-point, with the atoms held where r²SCAN left them after a search in PBEsol, and corrected for its size", "program": "VASP 6.6.1, with our DFT code for the band gap and the permittivities, and pydefect 0.10.1 for the correction"}, "notes": ["Charges from 0 to −4 were calculated, in a supercell of 48 atoms whose images lie 9.7 Å apart. There, at one mean-value k-point, away from Γ, VASP relaxed 24 defect structures with PBEsol, and then, with r²SCAN, the best at each charge that the defect held. A relaxation stops, often at its first step in the second functional, once it is predicted to gain under 4 meV more in the first or 8 meV in the second, and that gain is counted. One that runs out of steps may have up to 50 meV left. The size correction (after Kumagai and Oba) uses a static permittivity of 16.0 to 19.3 by axis.", "VASP then ran HSE06 on four of the defect's structures and on the perfect cell, with the atoms held. Those are the states that were stable in r²SCAN or might become so, with any other spin that lay lowest in PBEsol but that neither of the two could hold, and the hybrid hasn't tested any other charge. The valence-band top is the perfect cell's highest level, moved by r²SCAN's step from its k-point to the true top, and the gap of 2.1 eV is HSE06's by our DFT code. The 4f electrons of Nd are held in the core, so any band edge, level or trapping that they would bring is left out.", "The remaining notes are on the crystal's structure and ground state.", "Nd is calculated as trivalent, with its 4f electrons held in the core, so their moment and levels are left out. Its PAW file is pslibrary's, regenerated with an added f projector that was set by agreement with VASP.", "r²SCAN puts Cu's and Ag's filled d levels too high, so such a compound's gap is typically 0.6 to 1.1 eV too narrow, and can close."], "caution": "Some of these results are doubtful; see the notes after them.", "values": {"host_band_gap_eV": 2.07, "stable_charges": [0, -1, -2], "further_charges_may_be_stable": true, "transition_levels": [{"charges": "0/-1", "above_valence_band_eV": 0.07, "below_conduction_band_eV": 2.0}, {"charges": "-1/-2", "above_valence_band_eV": 0.94, "below_conduction_band_eV": 1.13}]}, "structure": {"cell": {"a": 6.522, "b": 7.19, "c": 6.863, "beta": 97.74}, "sites": [["Nd", "4e", 0.191, 0.0514, 0.3013], ["Cu", "4e", 0.4232, 0.6594, 0.4465], ["S", "4e", 0.0861, 0.7256, 0.4983], ["S", "4e", 0.4128, 0.1154, 0.7239]], "relaxed_in": "r²SCAN", "starting_structure": "a measured one from the Crystallography Open Database"}, "ground_state": {"method": "r²SCAN", "program": "our DFT code", "energy_above_hull_meV_per_atom": 0, "magnetic_order_without_4f_moments": "none"}, "notes_on_the_results": {"notes": ["As the Fermi level rises through the gap, the defect's charge goes from 0 to −1, then −2. (0/−1) lies 0.07 eV above the valence-band top and 2.00 eV below the conduction-band bottom. (−1/−2) lies 0.94 eV above the valence-band top and 1.13 eV below the conduction-band bottom. No positive state was found to be stable in the gap.", "Counting from the valence-band top, the study from r²SCAN's energies, in the same gap, has (0/−1) at 0.57 eV; (−1/−2) at 1.10 eV.", "At a charge of −2, it has 4 S at 2.26 to 2.93 Å and 1 Cu at 2.73 Å, where Nd had 7 S at 2.83 to 3.10 Å and 3 Cu at 3.29 to 3.39 Å (of which 3 Cu are now 4.00 to 4.71 Å away and 4 S are now 3.17 to 4.89 Å away), and lies 2.1 Å off the site. At a charge of −1, with one unpaired electron and 49% of the atoms' spin on one Cu, it has 4 S at 2.31 to 2.57 Å, where Nd had 7 S at 2.83 to 3.10 Å and 3 Cu at 3.29 to 3.39 Å (of which 3 Cu are now 3.53 to 4.15 Å away and 3 S are now 3.83 to 4.03 Å away), and lies 1.2 Å off the site. At a charge of 0, it has 4 S at 2.28 to 2.53 Å and 1 Cu at 3.42 Å, where Nd had 7 S at 2.83 to 3.10 Å and 3 Cu at 3.29 to 3.39 Å (of which 2 Cu are now 3.74 to 4.18 Å away and 3 S are now 3.87 to 4.10 Å away), and lies 1.3 Å off the site, and one Cu atom has moved 1.0 Å towards the defect's site.", "Where Cu has a partly filled d or f shell, its levels are less sure, since its structures and spins come from semilocal functionals, and a hybrid too can misplace such a shell. No run was made at a positive charge, since the search stops where PBEsol shows no level of the defect's own for more holes, so such a state isn't ruled out.", "At a charge of −2 it has moved so far that it is really an interstitial beside a vacancy. Only the nearest neighbours are listed, so longer bonds may be left out.", "The remaining notes are on the crystal's structure and ground state.", "Learned potentials relaxed some other structures of this formula and put them higher, and DFT didn't calculate them, so one may still be lower."], "on_the_method": {"known_error": "This sort of defect wasn't checked systematically, but donors' levels deeper than 0.1 eV were 0.3 eV from measured ones on average, and anion vacancies' 0.5 eV."}}, "run_times": {"this_property": ["Our DFT code, r²SCAN single point (16 atoms, 36 k-points): 8 s on 4 vCPUs (AMD EPYC 9R45).", "Our DFT code, HSE06 single point with band energies (16 atoms, 54 k-points, bands at 1 k-point): 3.1 min on 16 vCPUs (AMD EPYC).", "Our DFT code, r²SCAN single point with band energies (16 atoms, 60 k-points, bands at 4 k-points): 22 s on 4 vCPUs (AMD EPYC).", "Our DFT code, r²SCAN DFPT Γ-point phonons, permittivity and Born charges with their ground state (16 atoms, 90 k-points, 384-point k-mesh for the field's response in a reduced basis): 13 min on 16 vCPUs (AMD EPYC).", "pydefect, finite-size charge corrections, 33 runs: 2 to 5 s each on 4 vCPUs (AMD EPYC), summing to 1.7 min.", "Its runs, timed or not, include those on the perfect crystal, and the semilocal search for the defect's structures."]}}